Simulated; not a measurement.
{"formula": "MnGe(BO3)2", "space_group": "R-3", "property": "magnetic ground state among collinear orders", "method": {"name": "r²SCAN+U (U = 1.7 eV on Mn)", "program": "dft", "known_error": "On oxides and halides with a U in our tests, it told rightly whether a magnet has a net moment or is an antiferromagnet in 158 of 184, missed measured ordered moments by 0.3 μB on average, and gave an order to 10 of 11 that really have none. Its competing phases and elements may have used one too. Put on one zero, their energies agreed within 0.13 meV per atom in nine of ten, but about one magnetic run in fifty ended in another state."}, "notes": ["The moments are spins alone, and a site's is that within a sphere whose radius is about 0.4 of its atom's shortest bond.", "In our tests on oxides of divalent Mn or Ni, the gap in r²SCAN with a U was mostly too narrow, by up to 1.8 eV.", "The nearest spins form triangles, whose three spins can't all be opposed. So a non-collinear order, which this search leaves out, may be lower."], "caution": "Some of these results are doubtful; see the notes after them.", "values": {"magnetic_order": "antiferromagnetic", "kind_of_order_is_decided_in_this_method": true, "net_moment_μB_per_formula_unit": 0.0, "site_moments_μB": {"Mn": [4.33, -4.33]}, "list_of_orders": [{"order": "the ground state's order (spins opposed in 2/3 of the Mn–Mn pairs at 4.63 Å and 2/3 at 5.62 Å)", "energy_meV_per_magnetic_atom": -1.1}, {"order": "spins opposed in 2/3 of the Mn–Mn pairs at 4.63 Å and 1/3 at 5.62 Å", "energy_meV_per_magnetic_atom": -1.0}, {"order": "spins opposed in none of the Mn–Mn pairs at 4.63 Å and all at 5.62 Å", "energy_meV_per_magnetic_atom": -0.6}, {"order": "parallel spins", "energy_meV_per_magnetic_atom": 0}]}, "structure": {"cell": {"a": 4.635, "c": 14.838}, "sites": [["Mn", "3a", 0, 0, 0], ["Ge", "3b", 0, 0, 0.5], ["B", "6c", 0, 0, 0.2387], ["O", "18f", 0.0218, 0.3873, 0.9081]], "relaxed_in": "r²SCAN+U (U = 1.7 eV on Mn)", "starting_structure": "a calculated one from the Open Quantum Materials Database"}, "ground_state": {"method": "r²SCAN+U", "program": "dft", "energy_above_hull_meV_per_atom": 0}, "notes_on_the_results": {"notes": ["By their coarse meshes of k-points, the list's energies can be several meV off.", "Spins are opposed in 2/3 of the Mn–Mn pairs at 4.63 Å and in 2/3 at 5.62 Å. The spins form alternating (012) layers, 3.5 Å apart.", "This is the lowest state found from four collinear starts. The list's distances and energies, per Mn, are from rougher runs with fewer k-points, on the structure relaxed from parallel spins. With the full k-points, and relaxed only where that promised a gain, this state lies 1.1 meV per Mn below parallel spins. Relaxing this order promised next to no gain, so its structure is the one to which the parallel start relaxed."]}}